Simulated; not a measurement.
{"formula": "GdYAg2O4", "space_group": "P-3m1", "property": "magnetic ground state among collinear orders", "method": {"name": "r²SCAN", "program": "dft", "known_error": "On compounds whose moments are Gd's in our tests, it told rightly whether a magnet has a net moment or is an antiferromagnet in 74 of 88, and gave a net moment to 14 of the 68 antiferromagnets. Its competing phases and elements may have used any of our builds. Put on one zero, their energies agreed within 0.13 meV per atom in nine of ten, but about one magnetic run in fifty ended in another state."}, "notes": ["The moments are spins alone, and a site's is that within a sphere whose radius is about 0.4 of its atom's shortest bond.", "The gap in r²SCAN is typically 20 to 30% too narrow, by our tests.", "The nearest spins form triangles, whose three spins can't all be opposed. So a non-collinear order, which this search leaves out, may be lower."], "caution": "Some of these results are doubtful; see the notes after them.", "structure": {"cell": {"a": 3.542, "c": 12.411}, "sites": [["Ag", "2d", "1/3", "2/3", 0.2517], ["Gd", "1a", 0, 0, 0], ["Y", "1b", 0, 0, 0.5], ["O", "2d", "1/3", "2/3", 0.0861], ["O", "2d", "1/3", "2/3", 0.4174]], "relaxed_in": "r²SCAN", "starting_structure": "a calculated one from the Open Quantum Materials Database"}, "values": {"magnetic_order": "antiferromagnetic", "kind_of_order_is_decided_in_this_method": true, "net_moment_μB_per_formula_unit": 0.0, "site_moments_μB": {"Gd": [6.85, -6.85]}, "list_of_orders": [{"order": "the ground state's order (spins opposed in 2/3 of the Gd–Gd pairs at 3.54 Å, 2/3 at 6.13 Å and none at 12.41 Å)", "energy_meV_per_magnetic_atom": -4.9}, {"order": "spins opposed in 2/3 of the Gd–Gd pairs at 3.54 Å, 2/3 at 6.13 Å and all at 12.41 Å", "energy_meV_per_magnetic_atom": -4.9}, {"order": "spins opposed in 2/3 of the Gd–Gd pairs at 3.54 Å, 1/3 at 6.13 Å and none at 12.41 Å", "energy_meV_per_magnetic_atom": -4.9}, {"order": "spins opposed in 1/3 of the Gd–Gd pairs at 3.54 Å, 2/3 at 6.13 Å and none at 12.41 Å", "energy_meV_per_magnetic_atom": -2.5}, {"order": "parallel spins", "energy_meV_per_magnetic_atom": 0}]}, "ground_state": {"method": "r²SCAN", "program": "dft", "energy_above_hull_meV_per_atom": 4}, "notes_on_the_results": {"notes": ["By their coarse meshes of k-points, the list's energies can be several meV off.", "Spins are opposed in 2/3 of the Gd–Gd pairs at 3.54 Å. The spins form alternating (100) layers, 3.1 Å apart.", "This is the lowest state found from six collinear starts. The list's distances and energies, per Gd, are from rougher runs with fewer k-points, on the structure relaxed from parallel spins. With the full k-points, and relaxed only where that promised a gain, this state lies 4.9 meV per Gd below parallel spins. Relaxing this order promised next to no gain, so its structure is the one to which the parallel start relaxed. The list leaves out further states, from 0.0 up."]}}